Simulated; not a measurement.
{"material": "A free film of monoclinic (P2₁/c) ZrO2 with (011) faces, 8 layers of cations thick, at its crystal's own lattice, with 1 × (O replaced by 2 F) on each face of the cell", "series": ["A free film of monoclinic (P2₁/c) ZrO2 with (011) faces, 8 layers of cations thick, at its crystal's own lattice, with both faces ended alike. What changes is the ending.", "A free film of a compound in the phase monoclinic (P2₁/c) with (011) faces, 8 layers of cations thick, at its crystal's own lattice, with 1 × (O replaced by 2 F) on each face of the cell. What changes is the compound.", "A free film of monoclinic (P2₁/c) ZrO2 with (011) faces, 8 layers of cations thick, at its crystal's own lattice, with n × (O replaced by 2 F) on each face of the cell. What changes is the number n.", "A free film of ZrO2 with faces that come from the fluorite cube's {110}, 8 layers of cations thick, at its crystal's own lattice, with 1 × (O replaced by 2 F) on each face of the cell. What changes is the phase and its face."], "method": "Plane-wave PAW DFT in VASP 6.6.1, with static nuclei and a 600 eV cutoff, on a neutral periodic film of Zr16O30F4 with 14 Å of vacuum and a dipole correction. It was cut from the crystal's r²SCAN+rVV10 structure (indexed on a cell of 5.130, 5.234 and 5.291 Å at 90.0°, 99.1° and 90.0°), with a face of 5.130 × 7.442 Å at 83.5°. Energies are on a 3×1 k-mesh that is shifted off Γ. Levels are on a 2×2 one with Γ, which can miss a band's edge, and so are HSE06's energies, as differences from r²SCAN+rVV10's. One-shot HSE06 is HSE06's energy and levels on r²SCAN+rVV10's orbitals, without self-consistency. There is no vibrational energy, substrate or electrode. The learned potential PET-MAD, with an electrostatic term of ours, relaxed 429 arrangements of a face on 1 cut of the crystal, with the inside held, and then 12 whole films. With its steps, r²SCAN+rVV10 relaxed 1 structure. No larger cell was searched, and no other phase unless the film fell into it. Every atom was free, with no symmetry. The other functionals' values are single points on that structure and on its crystal's. By our own marks, a film keeps its phase if at most a twentieth of its middle layers' bonds break, as few are new, and as vectors they lie within 0.42 Å of the crystal's on average. A bond that moves by over 1.2 Å counts as broken.", "known_errors": ["We have no measured energy for this sort of ending.", "The crystals' ionisation energies in HSE06, one-shot or self-consistent, against 9 from photoemission on oxides and GaN: 7% off on average (our mark is 10%), and 3 are too large in size; the changes between them are 71% off (mark 50%), and 24 of 27 go the right way. This missed our marks.", "A search with twice the effort, from another seed, found a lower form, by over 0.02 J/m², in 3 of 34 films with an ending or moved ions that keep their phase. The largest gain was 0.09 J/m², or 8% of their mean surface energy.", "The records give the forms so found, but a film with no such start may have missed as much.", "In PBEsol, Quantum ESPRESSO's energies for each area differ from VASP's by 1.1% on average, in 82 of our bare films.", "On average over the 319 of our bare ZrO2 films that had both, one-shot HSE06 differs from self-consistent HSE06 by 0.2% in the energy for each area, +0.05 eV (+0.6%) in the ionisation energy and +0.12 eV (+2.4%) in the gap."], "thickness_at_the_crystal's_density_nm": 1.48, "r²SCAN+rVV10_phase": "Of the 78 bonds that its middle has as cut, it has broken 0, and it has made 0 new. As vectors they lie 0.09 Å from the crystal's. The coordination there is 6.7. So it keeps its phase.", "energies": {"about": "The film's energy over that of its crystal and the gases, for the area of its two faces, so it's their mean. The cell takes up 4 HF and gives off 2 H2O, as free molecules at 0 K.", "surface_energy_J_per_m2": {"r²SCAN+rVV10": 0.414, "r²SCAN": 0.212, "PBEsol": 0.219, "LDA": 0.331, "one-shot HSE06": 0.146, "spread_as_percent_of_the_main_value": 65}, "the_compound's_usual_phase": "monoclinic (P2₁/c)", "the_film's_energy_over_that_phase's_crystal_and_the_gases_meV_per_cation": {"r²SCAN+rVV10": 122.5, "r²SCAN": 62.9, "PBEsol": 64.9, "LDA": 97.9, "one-shot HSE06": 43.1}, "coverage": "2.64 × (O replaced by 2 F) per nm²", "energy_of_the_change_from_the_bare_film_eV": {"for": "each (O replaced by 2 F)", "r²SCAN+rVV10": -3.285, "r²SCAN": -3.259, "PBEsol": -3.009, "LDA": -3.216, "one-shot HSE06": -3.173, "methods_agree_on_the_sign": "yes"}}, "r²SCAN+rVV10_stress": {"about": "The film's stress beyond its crystal's, as the mean of its two faces. It's positive where a face would shrink, and x is along the cell's first axis.", "surface_stress_N_per_m": {"xx": -1.56, "yy": 1.81, "xy": 0.02}}, "levels_eV": {"the_top's_vacuum_over_the_bottom's": {"r²SCAN+rVV10": 0.0, "r²SCAN": 0.0, "PBEsol": 0.0, "LDA": 0.0}, "about_the_edges": "Against the vacuum beside each face. The film's own edges are its last filled and first empty levels, wherever in the film they lie. The crystal's edges are those of the bulk, placed by the mean potential at the middle layers' cations, so they leave out surface states and confinement.", "the_film's_own_edges": {"r²SCAN+rVV10": {"top": {"ionisation_energy": 8.2, "electron_affinity": 3.95}, "bottom": {"ionisation_energy": 8.2, "electron_affinity": 3.95}, "gap": 4.25}, "one-shot HSE06": {"top": {"ionisation_energy": 8.95, "electron_affinity": 3.51}, "bottom": {"ionisation_energy": 8.95, "electron_affinity": 3.51}, "gap": 5.44}}, "the_crystal's_edges": {"r²SCAN+rVV10": {"top": {"ionisation_energy": 8.22, "electron_affinity": 4.07}, "bottom": {"ionisation_energy": 8.22, "electron_affinity": 4.07}, "gap": 4.15}, "one-shot HSE06": {"top": {"ionisation_energy": 8.94, "electron_affinity": 3.63}, "bottom": {"ionisation_energy": 8.94, "electron_affinity": 3.63}, "gap": 5.31}}, "change_in_the_crystal's_ionisation_energy_from_the_bare_film_as_the_faces'_mean": {"r²SCAN+rVV10": 1.93, "one-shot HSE06": 1.92, "methods_agree_on_the_sign": "yes"}}, "r²SCAN+rVV10_structure": {"about": "Coordinations are Hoppe's effective ones, with their weighted bond lengths. An anion's charge is Bader's, with its hydrogens'. A face's anions are those down to 1.2 Å under its outer layer of cations.", "space_group_within_0.05_A": "P-1", "its_cut_leaves_two_like_faces": true, "the_crystal": {"coordination": 6.7, "bond_A": 2.143, "bader_charge_e": 2.67, "anions": ["4 O on 3 cations at 2.10 Å, -1.31 e", "4 O on 4 cations at 2.21 Å, -1.36 e"]}, "layers_of_cations_from_the_top": {"coordination": [5.7, 6.7, 6.8, 6.7, 6.7, 6.8, 6.7, 5.7], "bond_A": [2.087, 2.138, 2.139, 2.14, 2.14, 2.139, 2.138, 2.087], "bader_charge_e": [2.68, 2.68, 2.68, 2.67, 2.67, 2.68, 2.68, 2.68]}, "spacings_between_them_A": [1.438, 2.205, 1.535, 2.163, 1.535, 2.205, 1.438], "their_changes_from_the_crystal's_percent": [-7.3, 2.8, -1.1, 0.8, -1.1, 2.8, -7.3], "each_face's_anions_and_any_foreign_ones_inside": {"top": ["1 F on 1 cation at 1.91 Å, -0.70 e", "1 F on 2 cations at 2.16 Å, -0.76 e", "4 O on 3 cations at 2.11 Å, -1.31 e"], "bottom": ["1 F on 1 cation at 1.91 Å, -0.70 e", "1 F on 2 cations at 2.16 Å, -0.76 e", "4 O on 3 cations at 2.11 Å, -1.31 e"]}, "cell_A": [[5.13, 0.0, 0.0], [0.84, 7.395, 0.0], [0.0, 0.0, 30.6]], "fractional_positions": {"F": "0.5373 0.9103 0.7717; 0.2725 0.5007 0.7220; 0.6649 0.0110 0.2780; 0.3999 0.6019 0.2283", "O": "0.8508 0.1251 0.7117; 0.7706 0.6292 0.7070; 0.3883 0.1600 0.6887; 0.2760 0.8341 0.6812; 0.9202 0.3619 0.6512; 0.8210 0.8798 0.6474; 0.4334 0.4746 0.6427; 0.3357 0.0123 0.6004; 0.9556 0.6205 0.5947; 0.8556 0.1410 0.5888; 0.4908 0.6640 0.5637; 0.3630 0.3413 0.5573; 0.9974 0.8647 0.5321; 0.8990 0.3877 0.5267; 0.5192 0.9920 0.5213; 0.4181 0.5198 0.4786; 0.0384 0.1240 0.4733; 0.9399 0.6471 0.4679; 0.5744 0.1705 0.4427; 0.4466 0.8478 0.4362; 0.0817 0.3708 0.4112; 0.9817 0.8913 0.4053; 0.6016 0.4994 0.3996; 0.5040 0.0372 0.3573; 0.1163 0.6319 0.3526; 0.0172 0.1498 0.3488; 0.6613 0.6776 0.3188; 0.5492 0.3517 0.3113; 0.1667 0.8825 0.2930; 0.0867 0.3866 0.2883", "Zr": "0.6052 0.9131 0.7104; 0.6232 0.3701 0.6987; 0.0746 0.6254 0.6622; 0.0871 0.0841 0.6529; 0.6837 0.4174 0.5901; 0.6897 0.8772 0.5809; 0.1651 0.1288 0.5407; 0.1717 0.5888 0.5300; 0.7657 0.9231 0.4700; 0.7722 0.3830 0.4593; 0.2477 0.6346 0.4191; 0.2537 0.0943 0.4099; 0.8503 0.4275 0.3471; 0.8627 0.8864 0.3378; 0.3142 0.1416 0.3013; 0.3322 0.5987 0.2896"}}, "run_times": ["a crystal's r²SCAN+rVV10 relaxation in VASP, with steps from PET-MAD (12 atoms): 274 s on 16 vCPUs (AMD EPYC).", "a search of the faces with the learned potential PET-MAD, 5 runs (48 to 50 atoms): 86 to 185 s each on 16 vCPUs (AMD EPYC, Intel Xeon).", "a film's r²SCAN+rVV10 relaxation in VASP, with steps from PET-MAD, 2 runs (48 to 50 atoms): 653 to 1,078 s each on 16 vCPUs (AMD EPYC).", "relaxations with the learned potential PET-MAD, 3 runs (48 to 50 atoms): 33 to 54 s each on 8 vCPUs (AMD EPYC, Intel Xeon).", "a film's single points in VASP, in r²SCAN+rVV10, r²SCAN, PBEsol and the LDA, with Bader's charges by critic2, 2 runs (48 to 50 atoms): 968 to 1,017 s each on 16 vCPUs (AMD EPYC, Intel Xeon).", "a film's one-shot HSE06 single point in VASP, after one in r²SCAN+rVV10, 2 runs (48 to 50 atoms): 877 to 945 s each on 16 vCPUs (AMD EPYC).", "a crystal's single points in VASP, in r²SCAN+rVV10, r²SCAN, PBEsol and the LDA, with Bader's charges by critic2 (12 atoms): 224 s on 8 vCPUs (AMD EPYC).", "a crystal's one-shot HSE06 single point in VASP, after one in r²SCAN+rVV10, 2 runs (12 atoms): 176 to 197 s each on 8 vCPUs (AMD EPYC).", "a crystal's single points in VASP, in r²SCAN+rVV10, r²SCAN, PBEsol and the LDA, with Bader's charges by critic2 (12 atoms): 179 s on 16 vCPUs (AMD EPYC).", "a film's HSE06 single point in VASP, after one in r²SCAN+rVV10 (48 atoms): 4,345 s on 32 vCPUs (AMD EPYC).", "a crystal's HSE06 single point in VASP, after one in r²SCAN+rVV10 (12 atoms): 1,175 s on 32 vCPUs (AMD EPYC).", "a molecule's r²SCAN+rVV10 relaxation in VASP, and its single points in the other functionals, 2 runs (2 to 3 atoms): 457 to 496 s each on 16 vCPUs (AMD EPYC)."]}